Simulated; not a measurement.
{"title": "CF₄ breaking its C–F bond, on bare Au(111)", "sort": "an etchant's dissociation", "process": "chemical etching, by neutral molecules or atoms in a vacuum, with no ions, light or solvent", "equation": "the surface + CF₄(g) → CF₃ (on 1 Au) + F (on 3 Au)", "notation": "A star marks an atom that is bound to the rest of the solid, a dot a dangling bond, and (g) one molecule or atom in the gas.", "surface": "bare Au(111).", "molecules": ["CF₄, carbon tetrafluoride"], "series": [{"series": "A molecule breaks one of its bonds on a bare surface (the surface: bare Au(111))", "what_changes": "the etchant", "here": "CF₄"}, {"series": "A molecule breaks one of its bonds on a bare surface (the etchant: CF₄)", "what_changes": "the surface and its site", "here": "bare Au(111)"}], "method": {"slab": "The slab was cut from the bulk crystal, with 4 atomic layers. The lowest 2 are held at the bulk's places. For this record DFT relaxed all but the 32 held atoms of the slab's 64 (Au₆₄), in a periodic cell of 11.60 by 11.60 Å at 120° (1.16 nm²) that is 25 Å high.", "dft": "Plane-wave PAW DFT, with a cutoff of 570 eV (around which the plane waves fade out), a 4×4 mesh of k-points shifted from Γ by 0.5 and 0.5 of a step, Gaussian smearing of 0.2 eV and a dipole correction. Each gas is one molecule in a box, at the same cutoff. Structures were converged on r²SCAN+rVV10's own forces, to 0.03 eV/Å unless a doubt says otherwise, by our optimiser, in which a learned potential only chooses the next point. Each energy is then a single point with a search for lower electronic states, magnetic ones included. The values in rev-vdW-DF2 and RPBE are such single points on r²SCAN+rVV10's structures, and not those methods' own minima or saddles. RPBE has no dispersion term, so can put a state that dispersion binds, as it does a large adsorbed molecule, far too high.", "search": "Paths were searched with the potential PET-MAD (PET-MAD-S 1.6, learned from r²SCAN without spin), with D3(BJ) added. From 2 choices of reacting atoms it relaxed 96 poses with the bonds half made, tried to climb from 15 of them to saddles, and drove the bonds from 10 other starts, and found 24 paths, repeats included. The choices were of these sorts: with only F drawn to Au; with F drawn to Au and C to Au. 5 of the lowest paths were then tried in DFT. The record gives one that runs downhill from the gas if there is one, and otherwise the lowest, preferring those without side reactions. Each saddle has a negative curvature in DFT, and was followed down on both sides. A lower path, or another reaction altogether, may exist. Any barrier between the gas and the path's start wasn't searched for in DFT. Beside those counts, a second search from 30 new starts, with another learned potential, offered DFT two further paths. The path that is given came from it. The lowest product was sought from poses of the whole gas, and then by 414 relaxations in another learned potential, with the fragments set down at random sites or as in like cases' products. DFT relaxed 4 of the forms that those searches gave. The times that are listed leave out those searches' runs on the potentials.", "zero_point_terms": "They are harmonic, from the vibrations of 6 atoms at and around the reacting bonds, with all the others held.", "warnings": "The optimiser's points go through the program's interface for dynamics, which can warn of a trajectory's energy whenever the search jumps to an unrelated structure. A real change of electronic state at a given structure shows against its single point, and is then listed as a doubt."}, "known_errors": ["This sort of step hasn't been checked against measurements. Where 17 saddles from the same search were set against experiments, mostly for small molecules on silicon and metals, r²SCAN+rVV10's energy from the gas was off by 0.38 eV on average (70% of their mean size), and too low in 16. In a related check of 14 measured bonds of H, O, Cl and I atoms to metals, r²SCAN+rVV10 overbound by a mean 12% (28% in the four with a halogen), where RPBE erred by 5%.", "In a random 44 steps with a whole barrier, a harder search from another seed moved that by a mean 0.04 eV (3%), and lowered no highest saddle by over 0.05 eV, but in two it found only a barrier 0.3 or 0.5 eV (5 or 48%) higher. Of eight with a partial or stray path, it lowered one by 1.05 eV (75% of those barriers' mean). Of 11 with no barrier, it gave a saddle in one. ", "Energies are electronic ones, extrapolated to no smearing, with no zero-point, thermal or entropy terms and no spin–orbit coupling. They hold for this slab and coverage, and the slab's size wasn't varied for this case."], "doubts": ["The slab lacks the real face's herringbone reconstruction."], "reacting_bonds": {"mechanism_searched": "One C–F bond parts. The halves were drawn towards open atoms of the surface, but are free to end anywhere, or to part further.", "site_and_mechanism": "with only F drawn to Au", "bonds_to_break": ["F66–C65"], "pairs_that_the_search_drew_together": ["Au49–F66"]}, "outcome": "One saddle was found on the path.", "values": [{"quantity": "barrier", "definition": "The energy of the saddle less that of the path's start.", "eV": {"r²SCAN+rVV10": 2.66, "rev-vdW-DF2": 2.66, "RPBE": 2.86}, "agreement": "The slab's 2 methods with dispersion span 0.00 eV, or 0% of r²SCAN+rVV10's value.", "zero_point_term_to_add_eV": {"r²SCAN+rVV10": -0.11}}, {"quantity": "saddle's energy from the gas", "definition": "The energy of the saddle less that of the reactants apart. It's negative where the saddle lies below the gas's level.", "eV": {"r²SCAN+rVV10": 2.42, "rev-vdW-DF2": 2.53, "RPBE": 3.03}, "agreement": "The slab's 2 methods with dispersion agree on the sign, and span 0.11 eV, or 5% of r²SCAN+rVV10's value. RPBE, without dispersion, has the same sign as r²SCAN+rVV10.", "zero_point_term_to_add_eV": {"r²SCAN+rVV10": -0.11}}, {"quantity": "reverse barrier", "definition": "The energy of the saddle less that of the path's end.", "eV": {"r²SCAN+rVV10": 1.37, "rev-vdW-DF2": 1.21, "RPBE": 0.87}, "agreement": "The slab's 2 methods with dispersion span 0.16 eV, or 12% of r²SCAN+rVV10's value.", "zero_point_term_to_add_eV": {"r²SCAN+rVV10": -0.04}}, {"quantity": "largest rise", "definition": "Each method's own largest rise from one state to a later one, between the reactants and the products, among the states that it calculated. In r²SCAN+rVV10 it's from the path's start to the saddle.", "eV": {"r²SCAN+rVV10": 2.66, "rev-vdW-DF2": 2.66, "RPBE": 3.03}, "agreement": "The slab's 2 methods with dispersion span 0.00 eV, or 0% of r²SCAN+rVV10's value.", "zero_point_term_to_add_eV": {"r²SCAN+rVV10": -0.11}}, {"quantity": "adsorption energy", "definition": "The energy of the path's start less that of the reactants apart. It's negative where the gas binds, before it reacts. Only places near the reacting sites were searched.", "eV": {"r²SCAN+rVV10": -0.24, "rev-vdW-DF2": -0.13, "RPBE": 0.17}, "agreement": "The slab's 2 methods with dispersion agree on the sign, and span 0.11 eV, or 46% of r²SCAN+rVV10's value. RPBE, without dispersion, has the opposite sign to r²SCAN+rVV10.", "zero_point_term_to_add_eV": {"r²SCAN+rVV10": 0.01}}, {"quantity": "reaction energy", "definition": "The energy of the path's end less that of the reactants apart. It's negative where the step releases energy. The product is the minimum in which this path ends, and may not be the lowest.", "eV": {"r²SCAN+rVV10": 1.05, "rev-vdW-DF2": 1.32, "RPBE": 2.15}, "agreement": "The slab's 2 methods with dispersion agree on the sign, and span 0.27 eV, or 26% of r²SCAN+rVV10's value. RPBE, without dispersion, has the same sign as r²SCAN+rVV10.", "zero_point_term_to_add_eV": {"r²SCAN+rVV10": -0.07}}], "rate_constants": {"about": "log₁₀ of rates in s⁻¹ over one saddle at one site, by harmonic transition-state theory. Each takes its method's energies, and r²SCAN+rVV10's quantum vibrations of the atoms that the zero-point terms cover, with those under 50 cm⁻¹ raised to that. The spread is that of the methods with dispersion. It isn't the whole error, since tunnelling, other paths, anharmonic motion and the other atoms' entropy are left out. None is given where a barrier is too low for the theory, or from a molecule that the method binds by under 3kT. They haven't been checked against measurements, and aren't rates of growth or etching.", "tables": [{"of": "From the gas over the saddle. It's for a free site and an ideal gas at 1 Torr, and holds while adsorbed molecules mostly desorb again. None is given where they would mostly fill the site.", "rates": [{"celsius": 25, "log10_per_second": {"r²SCAN+rVV10": -36.2, "rev-vdW-DF2": -38.0, "RPBE": -46.4}, "spread_in_decades": 1.8}, {"celsius": 250, "log10_per_second": {"r²SCAN+rVV10": -18.5, "rev-vdW-DF2": -19.6, "RPBE": -24.4}, "spread_in_decades": 1.1}, {"celsius": 600, "log10_per_second": {"r²SCAN+rVV10": -8.9, "rev-vdW-DF2": -9.5, "RPBE": -12.4}, "spread_in_decades": 0.6}]}, {"of": "From the path's start over the saddle. The molecule can desorb instead, so this doesn't rank gases by how readily they react.", "rates": [{"celsius": 25, "log10_per_second": {"r²SCAN+rVV10": -29.8, "rev-vdW-DF2": -29.9, "RPBE": null}, "spread_in_decades": 0.1}, {"celsius": 250, "log10_per_second": {"r²SCAN+rVV10": -10.9, "rev-vdW-DF2": null, "RPBE": null}}, {"celsius": 600, "log10_per_second": {"r²SCAN+rVV10": -0.8, "rev-vdW-DF2": null, "RPBE": null}}]}, {"of": "Backwards from the path's end over the saddle.", "rates": [{"celsius": 25, "log10_per_second": {"r²SCAN+rVV10": -8.3, "rev-vdW-DF2": -5.7, "RPBE": 0.0}, "spread_in_decades": 2.6}, {"celsius": 250, "log10_per_second": {"r²SCAN+rVV10": 1.6, "rev-vdW-DF2": 3.1, "RPBE": 6.3}, "spread_in_decades": 1.5}, {"celsius": 600, "log10_per_second": {"r²SCAN+rVV10": 6.9, "rev-vdW-DF2": 7.8, "RPBE": 9.7}, "spread_in_decades": 0.9}]}]}, "notes": ["A separate search over sites and conformers found no product of this equation alone that lies more than 0.05 eV below this path's."], "states": {"about": "All of these are r²SCAN+rVV10's, unless a key names another method. An atom's number is its place in the cell, and a bonded neighbour is any atom within about 1.3 times the sum of the covalent radii, which at a saddle can be a mere contact. Energies count from the surface before the step, with any arriving gas far away. An imaginary wavenumber is from DFT's curvature along a direction that the optimiser's model gave, so its size is a lower limit. Atoms' moments are Hirshfeld's. Where a molecule has no bound empty level, its LUMO is a state of its box. A d band's centre is taken from 10 eV below the Fermi level to 5 eV above. The dipole is the whole cell's, and is positive where its positive end is on top.", "in_order": [{"state": "the surface before the step", "is": "a minimum", "bonded_neighbours_Å": {"Au49": "9 Au at 2.90 to 2.92"}, "bader_charges_e": {"Au49": -0.03}, "work_function_eV": 5.26, "d_band_centres_from_the_fermi_level_eV": {"Au49": -3.68}, "dipole_e_Å": -0.01}, {"state": "the arriving gas", "is": "a molecule of CF₄", "lengths_Å": {"F66–C65": 1.32}, "bonded_neighbours_Å": {"C65": "F67 1.32, F66 1.32, F69 1.32, F68 1.32", "F66": "C65 1.32"}, "bader_charges_e": {"C65": 2.66, "F66": -0.66}, "homo_lumo_gap_eV": {"r²SCAN+rVV10": 10.81}}, {"state": "the path's start", "is": "a minimum", "energy_eV": -0.24, "lengths_Å": {"F66–C65": 1.33, "Au49–F66": 3.72}, "bonded_neighbours_Å": {"Au49": "9 Au at 2.90 to 2.92", "C65": "F69 1.32, F66 1.33, F68 1.33, F67 1.33", "F66": "C65 1.33"}, "bader_charges_e": {"Au49": -0.03, "C65": 2.65, "F66": -0.68, "sum over the atoms from the gas": -0.03}, "work_function_eV": 5.18, "dipole_e_Å": 0.05}, {"state": "the saddle", "is": "a saddle", "energy_eV": 2.42, "lengths_Å": {"F66–C65": 2.25, "Au49–F66": 2.35}, "imaginary_wavenumber_per_cm": 191, "bonded_neighbours_Å": {"Au49": "F66 2.35, Au33 2.80, Au61 2.81, Au50 2.81, Au64 2.93, Au54 2.93, Au36 2.93, Au37 2.93", "C65": "F69 1.31, F67 1.32, F68 1.32", "F66": "Au49 2.35"}, "bader_charges_e": {"Au49": 0.12, "C65": 2.1, "F66": -0.65, "sum over the atoms from the gas": -0.55}, "moments_muB": {"cell": 0.78, "Au49": 0.0, "C65": 0.49, "F66": 0.02}, "work_function_eV": 5.33, "dipole_e_Å": -0.05}, {"state": "the path's end", "is": "a minimum", "energy_eV": 1.05, "lengths_Å": {"F66–C65": 3.67, "Au49–F66": 2.29}, "bonded_neighbours_Å": {"Au49": "F66 2.29, Au33 2.77, Au50 2.77, Au61 2.77, Au54 2.93, Au64 2.93, Au36 2.94, Au37 2.94", "C65": "F69 1.34, F67 1.35, F68 1.35, Au56 2.10", "F66": "Au49 2.29, Au52 2.34, Au53 2.34"}, "bader_charges_e": {"Au49": 0.14, "C65": 1.79, "F66": -0.65, "sum over the atoms from the gas": -0.87}, "work_function_eV": 5.75, "dipole_e_Å": -0.31, "other_bonds_since_the_reactants": "Au52–F66, Au53–F66 and Au56–C65 formed"}]}, "structures": {"about": "Positions in Å of the reacting groups and the atoms that hold them, with the vacuum along +z. The minima and saddles are r²SCAN+rVV10's. The slab is periodic in its plane, so two bonded atoms may be printed a cell apart.", "the path's start": "Au49 -0.01 6.70 13.11; Au52 1.43 4.19 13.10; Au53 2.89 6.71 13.10; Au56 4.34 4.19 13.10; C65 2.74 5.13 16.74; F66 1.65 5.72 16.29; F67 2.77 3.88 16.31; F68 3.81 5.78 16.31; F69 2.73 5.14 18.06", "the saddle": "Au49 -0.16 6.79 13.09; Au52 1.44 4.04 13.06; Au53 3.02 6.78 13.05; Au56 4.36 4.18 13.08; C65 2.63 5.23 16.38; F66 1.37 5.91 14.65; F67 2.75 3.92 16.32; F68 3.80 5.83 16.33; F69 1.93 5.60 17.43", "the path's end": "Au49 -0.21 6.82 13.07; Au52 1.41 3.98 13.09; Au53 3.06 6.83 13.09; Au56 4.36 4.18 13.24; C65 4.47 4.13 15.34; F66 1.38 5.90 14.43; F67 4.52 2.86 15.81; F68 5.57 4.75 15.81; F69 3.42 4.72 15.92"}, "run_times": ["search for the step's paths with the learned potential PET-MAD and D3(BJ) (69 atoms): 1,292 s on 16 vCPUs (AMD EPYC).", "starts for a second search with the learned potential PET-MAD and D3(BJ) (69 atoms): 123 s on 8 vCPUs (AMD EPYC).", "searches for saddles and their ends with a learned potential, and not DFT (69 atoms): 193 s on one shared H100.", "single points on a second search's paths with the learned potential PET-MAD and D3(BJ) (69 atoms): 42 s on 4 vCPUs (AMD EPYC).", "r²SCAN+rVV10 relaxation, with the learned potential PET-MAD choosing the steps, 6 runs (64 to 69 atoms): 129 to 803 s each on 16 vCPUs (AMD EPYC, AMD EPYC 9755, Intel Xeon 6975P-C).", "r²SCAN+rVV10 single point, with a search for lower electronic states, 9 runs (64 to 69 atoms): 792 to 2,050 s each on 16 vCPUs (AMD EPYC, AMD EPYC 9755, Intel Xeon, Intel Xeon 6975P-C, Intel Xeon Platinum 8375C).", "r²SCAN+rVV10 relaxation of a molecule in the DFT code, with the learned potential PET-MAD choosing the steps (5 atoms): 15 s on 8 vCPUs (AMD EPYC).", "r²SCAN+rVV10 single point of a molecule in the DFT code, with a search for lower electronic states (5 atoms): 16 s on 8 vCPUs (AMD EPYC).", "r²SCAN+rVV10 search for saddles and their ends in the DFT code, with the learned potential PET-MAD choosing the steps (69 atoms): 9,809 s on 16 vCPUs (Intel Xeon 6975P-C).", "r²SCAN+rVV10 search for saddles and their ends in the DFT code, with the learned potential PET-MAD choosing the steps (69 atoms): 19,614 s on 32 vCPUs (Intel Xeon).", "r²SCAN+rVV10 single point, with a search for lower electronic states, 3 runs (69 atoms): 446 to 1,308 s each on 32 vCPUs (AMD EPYC, Intel Xeon).", "rev-vdW-DF2 single point of a molecule in the DFT code, with a search for lower electronic states (5 atoms): 10 s on 8 vCPUs (AMD EPYC).", "RPBE single point of a molecule in the DFT code, with a search for lower electronic states (5 atoms): 5 s on 8 vCPUs (AMD EPYC).", "rev-vdW-DF2 single point, with a search for lower electronic states (64 atoms): 655 s on 16 vCPUs (Intel Xeon 6975P-C).", "RPBE single point, with a search for lower electronic states (64 atoms): 702 s on 16 vCPUs (Intel Xeon).", "rev-vdW-DF2 single points on 3 structures in the DFT code, with a search for lower electronic states (69 atoms): 712 s on 32 vCPUs (AMD EPYC).", "RPBE single points on 3 structures in the DFT code, with a search for lower electronic states (69 atoms): 2,113 s on 32 vCPUs (Intel Xeon).", "r²SCAN+rVV10 force constants by finite differences in the DFT code, 3 runs (64 to 69 atoms): 369 to 3,990 s each on 16 vCPUs (AMD EPYC, Intel Xeon 6975P-C).", "r²SCAN+rVV10 force constants by finite differences in the DFT code (5 atoms): 65 s on 8 vCPUs (AMD EPYC).", "r²SCAN+rVV10 force constants by finite differences in the DFT code (69 atoms): 2,864 s on 32 vCPUs (AMD EPYC)."]}